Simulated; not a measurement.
{"formula": "TlAuHfTe3", "space_group": "P2_1/m", "property": "orbital make-up of the electronic states", "method": {"name": "r²SCAN+rVV10, with Löwdin's projections of the states", "program": "our DFT code", "known_error": "In our tests on 61 crystals, our DFT code and VASP agreed within 0.05 eV on a centre and 1 point on a share nine times in ten, but another choice of orbitals often changes a share by 10 to 60% of itself, and typically moves a centre by 0.1 eV, or by 0.3 for an early metal's d and 0.7 for a metal's p."}, "notes": ["Our DFT code projects the states on free atoms' orbitals, made orthogonal by Löwdin's method, and our own script averages over energy, so counts and shares are approximate.", "A shell's centre is the mean energy of the middle 80% of its filled states, over all its element's atoms, and its marks are the means around their 10% and 90% points. Its count includes its share of the bonds, so a formally empty shell has one too.", "The shares of the highest filled and the lowest empty state are means over any states that are degenerate with them. Those within 0.3 eV can differ, since a flatter band nearby can outweigh that state.", "The rest of the states lies in shells that aren't named, such as most elements' outer s, or in no orbital, as between the atoms. Most metals' empty p shells aren't projected on, so their neighbours' counts and shares take in part of that weight.", "The remaining notes are on the crystal's structure and ground state.", "The ground state's two gaps alone don't show whether spin–orbit coupling has inverted the bands.", "Without spin–orbit coupling, a narrow gap in r²SCAN+rVV10 of a compound of Sb, Te, Hg or Tl can be too wide as well as too narrow.", "With spin–orbit coupling a gap in r²SCAN+rVV10 is usually too narrow, unless the bands are inverted, so it needn't be nearer the real one than the gap without."], "structure": {"cell": {"a": 8.562, "b": 4.118, "c": 10.589, "beta": 110.67}, "sites": [["Tl", "2e", 0.2322, 0.25, 0.2112], ["Au", "2e", 0.4193, 0.25, 0.8925], ["Hf", "2e", 0.7944, 0.25, 0.3241], ["Te", "2e", 0.4236, 0.25, 0.6375], ["Te", "2e", 0.7758, 0.25, 0.0529], ["Te", "2e", 0.9454, 0.25, 0.6241]], "relaxed_in": "r²SCAN+rVV10", "starting_structure": "a calculated one from the Alexandria database"}, "values": {"filled_shells": {"Tl 6s": {"electrons_per_atom": 1.9, "centre_eV": -5.44, "lower_mark_eV": -6.9, "upper_mark_eV": -1.9}, "Tl 6p": {"electrons_per_atom": 1.1, "centre_eV": null, "lower_mark_eV": null, "upper_mark_eV": -1.6}, "Au 5d": {"electrons_per_atom": 9.7, "centre_eV": -4.75, "lower_mark_eV": -5.9, "upper_mark_eV": -2.6}, "Hf 5d": {"electrons_per_atom": 2.9, "centre_eV": null, "lower_mark_eV": null, "upper_mark_eV": -1.3}, "Te 5s": {"electrons_per_atom": 1.8, "centre_eV": -11.61, "lower_mark_eV": -12.4, "upper_mark_eV": -7.8}, "Te 5p": {"electrons_per_atom": 4.4, "centre_eV": -3.04, "lower_mark_eV": -5.8, "upper_mark_eV": -1.1}}, "shares_within_0.3_eV_of_the_valence_band_top_percent": {"Te 5p": 68, "Hf 5d": 12, "Au 5d": 12, "Tl 6s": 3, "Tl 6p": 2, "the rest": 2}, "shares_within_0.3_eV_of_the_conduction_band_bottom_percent": {"Hf 5d": 56, "Te 5p": 17, "Tl 6p": 13, "Au 5d": 2, "Te 5s": 2, "the rest": 10}, "shares_of_the_highest_filled_state_percent": {"Te 5p": 71, "Au 5d": 16, "Hf 5d": 11, "Tl 6p": 2, "the rest": 1}, "shares_of_the_lowest_empty_state_percent": {"Hf 5d": 67, "Te 5p": 15, "Tl 6p": 4, "Te 5s": 3, "Au 5d": 2, "Tl 6s": 1, "the rest": 8}}, "ground_state": {"method": "r²SCAN+rVV10", "program": "our DFT code", "energy_above_hull_meV_per_atom": 0, "magnetic_order": "none"}, "notes_on_the_results": {"notes": ["Part of Tl 6p lies far down, among the s bands, which pull its lower mark down to −11.9 eV, and can pull its centre too, which comes out at −4.95 eV, so neither is given as a value.", "Part of Hf 5d lies far down, among the s bands, which pull its lower mark down to −8.8 eV, and can pull its centre too, which comes out at −3.22 eV, so neither is given as a value.", "Energies are from the valence-band top, and states are counted down to −12 eV, or −17 for Tl 6s, Tl 6p, Hf 5d, Te 5s and Te 5p. A shell may have gaps between its marks, so its centre is a mean and needn't be a level. Weight in a distant band can pull a mark far out, and the centre too.", "These states are calculated without spin–orbit coupling, which would split Au 5d, Hf 5d, Te 5p and Tl 6p, and could mix or swap the make-up of the band edges."]}, "run_times": {"this_property": ["Our DFT code, r²SCAN+rVV10 single point with density of states (12 atoms, 84 k-points, 588-point k-mesh for the density of states): 91 s on 16 vCPUs (Intel Xeon)."]}}